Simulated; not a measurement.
{"formula": "Ba2CuO2I", "space_group": "P2_1/m", "property": "electric field gradients and quadrupole couplings", "method": {"name": "r²SCAN+rVV10", "program": "dft", "known_error": "In our tests on 74 crystals, 83 quadrupole couplings of various elements lay typically 10% from the measured ones, and within 25% four times in five, though small ones can be far off."}, "notes": ["The gradients are for atoms at rest. Vzz is the tensor's principal value of largest size. A coupling is the size of eQVzz/h, for the isotope's tabulated quadrupole moment Q (Stone, IAEA, INDC(NDS)-0833, 2021). A site's number counts its element's sites in the structure's order.", "Spin–orbit coupling is left out, which can move the gradients at and beside I. In our tests it moved some heavy elements' by next to nothing, and Bi's in Bi₂Se₃ by over half.", "The remaining notes are on the crystal's structure and ground state.", "r²SCAN binds monovalent Cu in oxides too weakly against divalent Cu and the metal, by about 0.1 eV for each Cu atom in our test against measurement. So it makes Cu₂O unstable against CuO and Cu, though the real one is stable.", "r²SCAN+rVV10 puts Cu's and Ag's filled d levels too high, so such a compound's gap is typically 0.8 to 1.5 eV too narrow, and can close."], "caution": "Some of these results are doubtful; see the notes after them.", "structure": {"cell": {"a": 10.955, "b": 4.388, "c": 13.924, "beta": 91.61}, "sites": [["Ba", "2e", 0.0825, 0.25, 0.4045], ["Ba", "2e", 0.202, 0.25, 0.8951], ["Ba", "2e", 0.5922, 0.25, 0.3214], ["Ba", "2e", 0.6685, 0.25, 0.8555], ["Cu", "2e", 0.1665, 0.25, 0.6538], ["Cu", "2e", 0.5668, 0.25, 0.0914], ["O", "2e", 0.0309, 0.25, 0.5811], ["O", "2e", 0.3019, 0.25, 0.7288], ["O", "2e", 0.4439, 0.25, 0.1738], ["O", "2e", 0.7109, 0.25, 0.0334], ["I", "2e", 0.0639, 0.25, 0.1428], ["I", "2e", 0.6505, 0.25, 0.5868]], "relaxed_in": "r²SCAN+rVV10", "starting_structure": "a measured one from the Crystallography Open Database"}, "values": {"sites": {"Ba1": {"Vzz_1e21_V_per_m2": 11.6, "asymmetry": 0.93, "isotope": "137Ba", "quadrupole_coupling_size_MHz": 66.1, "highest_NQR_line_MHz": 37.5}, "Ba2": {"Vzz_1e21_V_per_m2": 10.1, "asymmetry": 0.93, "isotope": "137Ba", "quadrupole_coupling_size_MHz": 57.4, "highest_NQR_line_MHz": 32.6}, "Ba3": {"Vzz_1e21_V_per_m2": -8.54, "asymmetry": 0.89, "isotope": "137Ba", "quadrupole_coupling_size_MHz": 48.7, "highest_NQR_line_MHz": 27.4}, "Ba4": {"Vzz_1e21_V_per_m2": 14.3, "asymmetry": 0.61, "isotope": "137Ba", "quadrupole_coupling_size_MHz": 81.6, "highest_NQR_line_MHz": 43.3}, "Cu1": {"Vzz_1e21_V_per_m2": -10.9, "asymmetry": 0.05, "Vzz_axis": "towards a neighbouring O", "isotope": "63Cu", "quadrupole_coupling_size_MHz": 57.8, "highest_NQR_line_MHz": 28.9}, "Cu2": {"Vzz_1e21_V_per_m2": -11.1, "asymmetry": 0.1, "Vzz_axis": "towards a neighbouring O", "isotope": "63Cu", "quadrupole_coupling_size_MHz": 59.2, "highest_NQR_line_MHz": 29.7}, "O1": {"Vzz_1e21_V_per_m2": 5.65, "asymmetry": 0.1, "isotope": "17O", "quadrupole_coupling_size_MHz": 3.5, "highest_NQR_line_MHz": 1.05}, "O2": {"Vzz_1e21_V_per_m2": 5.83, "asymmetry": 0.05, "isotope": "17O", "quadrupole_coupling_size_MHz": 3.61, "highest_NQR_line_MHz": 1.08}, "O3": {"Vzz_1e21_V_per_m2": 6.12, "asymmetry": 0.04, "isotope": "17O", "quadrupole_coupling_size_MHz": 3.79, "highest_NQR_line_MHz": 1.14}, "O4": {"Vzz_1e21_V_per_m2": 5.94, "asymmetry": 0.05, "isotope": "17O", "quadrupole_coupling_size_MHz": 3.68, "highest_NQR_line_MHz": 1.1}, "I1": {"Vzz_1e21_V_per_m2": -4.73, "asymmetry": 0.64, "isotope": "127I", "quadrupole_coupling_size_MHz": 78.7, "highest_NQR_line_MHz": 22.1}, "I2": {"Vzz_1e21_V_per_m2": -5.23, "asymmetry": 0.18, "isotope": "127I", "quadrupole_coupling_size_MHz": 87.1, "highest_NQR_line_MHz": 25.9}}}, "ground_state": {"method": "r²SCAN+rVV10", "program": "dft", "energy_above_hull_meV_per_atom": 8, "magnetic_order": "none"}, "notes_on_the_results": {"notes": ["By Löwdin's projections, Cu1's d orbitals hold 9.58 electrons, and dxy + dx²−y² − (dxz + dyz)/2 − dz² is +0.35, with z along the axis of Vzz; Cu2's d orbitals hold 9.59 electrons, and dxy + dx²−y² − (dxz + dyz)/2 − dz² is +0.33, with z along the axis of Vzz. These counts move charge from anions to cations, so they compare only between sites with like neighbours, and to about 0.03 electron. A positive imbalance makes Vzz more positive, but uneven p orbitals, which aren't counted, often outweigh it.", "Where the asymmetry is near 1, Vzz's sign and axis say little."]}, "run_times": {"this_property": ["r²SCAN+rVV10 single point with electric field gradients (24 atoms, 72 k-points): 40 s on 16 vCPUs (AMD EPYC).", "r²SCAN+rVV10 single point (24 atoms, 72 k-points): 38 s on 16 vCPUs (AMD EPYC).", "Together these used 21 vCPU-minutes."]}}